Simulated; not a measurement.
{"formula": "SrZn2O3", "space_group": "Immm", "property": "point defect", "of": {"defect": "interstitial H"}, "method": {"name": "r²SCAN supercell at one k-point, searched from several starting structures in PBEsol, corrected for its size, and set against HSE06's band edges", "program": "VASP 6.6.1, with our DFT code for the band edges and the permittivity, and pydefect 0.10.1 for the correction", "known_error": "Hydrogen's levels were 0.07 eV from measured ones on average in eight semiconductors; formation energies were 0.5 eV off for Schottky and Frenkel pairs, nearly all in halides, and a like calculation of neutral oxygen vacancies was 0.8 eV off."}, "notes": ["Charges from +1 to −1 were calculated, in a supercell of 54 atoms whose images lie 9.6 Å apart. There, at one mean-value k-point, away from Γ, VASP relaxed 13 defect structures with PBEsol, and then, with r²SCAN, the best at each charge that the defect held. A relaxation stops, often at its first step in the second functional, once it is predicted to gain under 4 meV more in the first or 8 meV in the second, and that gain is counted. One that runs out of steps may have up to 50 meV left. The size correction (after Kumagai and Oba) uses a static permittivity of 13 to 31 by axis.", "Only its likeliest places were calculated, so a lower one may have been missed. Only the nearest neighbours are listed, so longer bonds may be left out. HSE06 often makes so wide a gap too narrow, by a few tenths of an eV or, in the widest, by over 2 eV, so levels may lie further from one edge or both than is given, and one just inside the true gap may be missed. The edges' error also passes into the formation energies of charged states, and of those with a shallow or localised carrier.", "The remaining notes are on the crystal's structure and ground state.", "The gap of an oxide of Zn, Cd, In or tetravalent Sn in r²SCAN is often half the real one."], "structure": {"cell": {"a": 3.322, "b": 4.261, "c": 10.433}, "sites": [["Sr", "2a", 0, 0, 0], ["Zn", "4i", 0, 0, 0.3119], ["O", "2c", 0.5, 0.5, 0], ["O", "4j", 0.5, 0, 0.1986]], "relaxed_in": "r²SCAN", "starting_structure": "a calculated one from the Open Quantum Materials Database"}, "values": {"host_band_gap_eV": 2.98, "stable_charges": [1, -1], "transition_levels": [{"charges": "+1/-1", "above_valence_band_eV": 2.82, "below_conduction_band_eV": 0.17}], "formation_energy_with_fermi_level_at_valence_band_top_eV": {"+1": -1.06, "-1": 4.57}, "formation_energy_with_fermi_level_in_mid_gap_eV": 0.43, "growth_for_these_energies": {"favours_the_defect": "most", "chemical_potentials_from_elements_at_0_K_eV": {"H": -0.71}, "in_equilibrium_with": ["H₂ gas at 1000 K and 1 bar"]}}, "ground_state": {"method": "r²SCAN", "program": "our DFT code", "energy_above_hull_meV_per_atom": 33, "magnetic_order": "none"}, "notes_on_the_results": {"notes": ["Aligned by the mean electrostatic potential, HSE06's valence-band top lies 0.88 eV below r²SCAN's, and its conduction-band bottom 0.24 eV above r²SCAN's, whose gap is 1.87 eV with the supercell's settings. Unless it is said below, a deep level stays put while those edges move, so its depth changes by that edge's shift.", "The level (+1/−1) takes more than one electron at once (negative U), and there the charge 0 lies 0.16 eV higher by a hydrogen-like estimate.", "At a charge of +1, it has 1 O at 1.05 Å. At a charge of −1, it has 2 Zn at 1.72 Å and 2 Sr at 2.43 Å.", "H₂ is taken as no richer than at 1000 K and 1 bar, and all else is at 0 K. Steam and hydrogen's other gaseous compounds are counted only as solids at 0 K, so in a crystal that hydrogen reduces easily the true formation energy is higher. With the Fermi level less than 1.06 eV above the valence-band top its energy is below zero, so it would form until it had pushed the Fermi level back."]}, "run_times": {"this_property": ["Our DFT code, r²SCAN single point (6 atoms, 144 k-points): 5 s on 4 vCPUs (AMD EPYC).", "Our DFT code, HSE06 single point with band energies (6 atoms, 144 k-points, bands at 1 k-point): 15 s on 16 vCPUs (AMD EPYC).", "Our DFT code, r²SCAN single point with band energies (6 atoms, 243 k-points, bands at 4 k-points): 7 s on 4 vCPUs (AMD EPYC).", "Our DFT code, r²SCAN DFPT Γ-point phonons, permittivity and Born charges with their ground state (6 atoms, 200 k-points, further k-points of its own for the field's response): 13 s on 16 vCPUs (AMD EPYC).", "pydefect, finite-size charge corrections, 13 runs: 2 to 3 s each on 4 vCPUs (AMD EPYC), summing to 37 s.", "Its runs, timed or not, include those on the perfect crystal, and any on an element, but not those behind its hull of competing phases."]}}